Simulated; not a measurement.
{"formula": "Y2ReC2", "space_group": "Pnma", "property": "electric field gradients and quadrupole couplings", "method": {"name": "r²SCAN", "program": "dft", "known_error": "In our tests on 74 crystals, 83 quadrupole couplings of various elements lay typically 10% from the measured ones, and within 25% four times in five, though small ones can be far off."}, "notes": ["The gradients are for atoms at rest. Vzz is the tensor's principal value of largest size. A coupling is the size of eQVzz/h, for the isotope's tabulated quadrupole moment Q (Stone, IAEA, INDC(NDS)-0833, 2021). A site's number counts its element's sites in the structure's order. The gradients are calculated with harder PAW data than usual, which can change the gradients at elements other than Re by about a tenth.", "Spin–orbit coupling is left out, which can move the gradients at and beside Re. In our tests it moved some heavy elements' by next to nothing, and Bi's in Bi₂Se₃ by over half."], "caution": "Some of these results are doubtful; see the notes after them.", "values": {"sites": {"Y1": {"Vzz_1e21_V_per_m2": 7.96, "asymmetry": 0.84}, "Y2": {"Vzz_1e21_V_per_m2": 3.87, "asymmetry": 0.08}, "Re": {"Vzz_1e21_V_per_m2": -43.9, "asymmetry": 0.69, "Vzz_axis": "at 22° to its shortest bond (to C)", "isotope": "187Re", "quadrupole_coupling_size_MHz": 2059, "highest_NQR_line_MHz": 574}, "C1": {"Vzz_1e21_V_per_m2": -2.59, "asymmetry": 0.43}, "C2": {"Vzz_1e21_V_per_m2": -2.84, "asymmetry": 0.83}}}, "structure": {"cell": {"a": 6.571, "b": 5.117, "c": 9.889}, "sites": [["Y", "4c", 0.0334, 0.25, 0.2158], ["Y", "4c", 0.1802, 0.25, 0.5562], ["Re", "4c", 0.2224, 0.25, 0.8642], ["C", "4c", 0.3198, 0.25, 0.046], ["C", "4c", 0.4549, 0.25, 0.7407]], "relaxed_in": "r²SCAN", "starting_structure": "a calculated one from the Materials Project"}, "ground_state": {"method": "r²SCAN", "program": "dft", "energy_above_hull_meV_per_atom": 0, "magnetic_order": "none"}, "notes_on_the_results": {"notes": ["By Löwdin's projections, Re's d orbitals hold 5.73 electrons, and dxy + dx²−y² − (dxz + dyz)/2 − dz² is +0.26, with z along the axis of Vzz. These counts move charge from anions to cations, so they compare only between sites with like neighbours, and to about 0.03 electron. A positive imbalance makes Vzz more positive, but uneven p orbitals, which aren't counted, often outweigh it.", "At Y1, Y2, C1 and C2, a coarser mesh of k-points may change the gradient by up to a quarter, or by 0.04 × 10²¹ V/m² where it is small.", "Where the asymmetry is near 1, Vzz's sign and axis say little."]}, "run_times": {"this_property": ["r²SCAN single point with electric field gradients, 2 runs (20 atoms, 800 eV cutoff): 35 s (280 k-points) and 49 s (600 k-points) on 16 vCPUs (AMD EPYC).", "r²SCAN single point (20 atoms, 280 k-points): 16 s on 16 vCPUs (AMD EPYC).", "Together these used 27 vCPU-minutes."]}}